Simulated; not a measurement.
{"material": "amorphous Al₁O₀.₃₃N₀.₇₈ on Ge", "family": "amorphous insulators on silicon, germanium and other cubic channels", "design": {"channel": "Ge", "host": "Al", "guest": null, "share": 0.1, "nitrogen": 0.7}, "what": "one periodic stack of amorphous Al₁O₀.₃₃N₀.₇₈ and Ge(001), with two interfaces", "formula": "Al82Ge88N72O31", "method": "A stack is periodic, with two abrupt interfaces on Ge(001), and has no native oxide, interlayer, hydrogen or fixed charge. The insulator has just enough extra anions to take the electrons of the faces' cut bonds. The insulator was melted and quenched between the faces by the learned potential PET-MAD, with every mass set to 25 u, under restraints that keep the channel whole, its back bonds free of anions, the anions apart and the film unpolarised. Then r²SCAN relaxed it for up to about eight steps at one k-point, with the channel's inner planes held, and lined up the two sides by the potentials at their atoms. The insulator's edges are medians over 6 cells of the glass alone, which PET-MAD quenched and r²SCAN relaxed. They are from PBE0 with 1/ε∞ of exact exchange, in one snapshot of PET-MAD's zero-point and 300 K vibrations. The channel's edges are HSE06's at r²SCAN's lattice, with the valence edge raised as spin–orbit coupling raises r²SCAN's. The code is our DFT code, but for the channel's lattice and spin–orbit shift and the glass's ε∞, which are VASP's.", "check_against_measurements": {"summary": "This method failed its check, against internal photoemission from one group on 12 channels and photoemission from seven groups on silicon. Between channels, a change in the insulator's conduction edge over the channel's valence edge was 0.68 eV off (root mean square), where 0.5 was allowed and predicting no change gives 0.70. A change of insulator was 0.69 eV off for electrons, against 0.64, and 0.87 for holes, against 0.92. Without silica, both were about twice as far off as predicting no change. Against internal photoemission, the conduction edges of insulators other than silica lay 0.5 eV too low on silicon, on average, and 0.5 eV too high on germanium. Barriers for holes were 0.7 eV too high on average, and Al₂O₃'s and HfO₂'s on silicon 0.9 to 2.3 eV too high. Nine of the alloy channels weren't compared, SiGe among them. The channel's gap, which the barrier for electrons subtracts, is unchecked, as are the density, the permittivity and the bonds.", "properties": {}}, "caveats": ["The potential feels no long-range field, and it sets where the ions near the interface end up, and so the interface's dipole. Melting eight pairs again in r²SCAN moved their mean barriers by up to 0.7 eV, and the standard errors leave that out.", "A stack has a gap if r²SCAN gives it over 0.3 eV at its one k-point. The others are averaged in, and the mean is unsound if they are the majority.", "By our own rule, a cell is partly crystallised if its cations' strongest Bragg peak is over half a perfect crystal's. Glassy ones have 0.15 to 0.4 of it, and some lie between.", "The hybrid's gaps of these glasses can miss those of real films by about 2 eV either way. Silica's is 9.9 eV against a measured 8.9 (Afanas'ev and Stesmans, 2000)."], "this_stack": {"electron_barrier_ev": null, "hole_barrier_ev": null, "r2scan_gap_at_one_k_point_ev": 0.014}, "mean_of_all_stacks": {"electron_barrier_ev": null, "hole_barrier_ev": null, "percent_with_a_gap": 10.0}, "partly_crystallised": false, "strongest_bragg_peak_of_the_cations": 0.166, "mean_atom_of_the_channel_faces": {"bonds_to_insulator_anions": 1.562, "bonds_to_insulator_cations": 0.188, "bonds_along_the_face": 0.375, "share_with_under_four_bonds": 0.125}, "largest_force_left_ev_angstrom": 0.559, "quench_ps": 13.8, "structure_from_learned_potential": {"lattice_angstrom": [[11.361, 0.0, 0.0], [0.0, 11.361, 0.0], [0.0, 0.0, 33.806]], "sites_fractional": [["Ge", 0.0641, 0.0866, 0.4186], ["Ge", 0.2478, 0.2247, 0.4149], ["Ge", 0.9994, 0.5378, 0.4247], ["Ge", 0.2236, 0.7539, 0.4219], ["Ge", 0.5592, 0.0542, 0.414], ["Ge", 0.7184, 0.2502, 0.4309], ["Ge", 0.534, 0.5404, 0.4223], ["Ge", 0.7489, 0.7491, 0.4138], ["Ge", 0.1219, 0.3833, 0.3845], ["Ge", 0.3892, 0.124, 0.3741], ["Ge", 0.1186, 0.8947, 0.3793], ["Ge", 0.3728, 0.637, 0.3825], ["Ge", 0.6267, 0.3845, 0.3803], ["Ge", 0.8741, 0.1377, 0.3824], ["Ge", 0.6289, 0.884, 0.3759], ["Ge", 0.877, 0.6289, 0.3724], ["Ge", 0.0002, 0.2584, 0.3383], ["Ge", 0.2543, 0.9999, 0.3354], ["Ge", 0.0045, 0.7591, 0.3355], ["Ge", 0.2518, 0.5034, 0.3398], ["Ge", 0.5068, 0.2586, 0.3356], ["Ge", 0.7602, 0.0061, 0.3365], ["Ge", 0.4989, 0.7541, 0.3373], ["Ge", 0.7524, 0.4991, 0.3354], ["Ge", 0.125, 0.125, 0.294], ["Ge", 0.375, 0.375, 0.294], ["Ge", 0.125, 0.625, 0.294], ["Ge", 0.375, 0.875, 0.294], ["Ge", 0.625, 0.125, 0.294], ["Ge", 0.875, 0.375, 0.294], ["Ge", 0.625, 0.625, 0.294], ["Ge", 0.875, 0.875, 0.294], ["Ge", 0.0, 0.0, 0.252], ["Ge", 0.25, 0.25, 0.252], ["Ge", 0.0, 0.5, 0.252], ["Ge", 0.25, 0.75, 0.252], ["Ge", 0.5, 0.0, 0.252], ["Ge", 0.75, 0.25, 0.252], ["Ge", 0.5, 0.5, 0.252], ["Ge", 0.75, 0.75, 0.252], ["Ge", 0.125, 0.375, 0.21], ["Ge", 0.375, 0.125, 0.21], ["Ge", 0.125, 0.875, 0.21], ["Ge", 0.375, 0.625, 0.21], ["Ge", 0.625, 0.375, 0.21], ["Ge", 0.875, 0.125, 0.21], ["Ge", 0.625, 0.875, 0.21], ["Ge", 0.875, 0.625, 0.21], ["Ge", 0.0, 0.25, 0.168], ["Ge", 0.25, 0.0, 0.168], ["Ge", 0.0, 0.75, 0.168], ["Ge", 0.25, 0.5, 0.168], ["Ge", 0.5, 0.25, 0.168], ["Ge", 0.75, 0.0, 0.168], ["Ge", 0.5, 0.75, 0.168], ["Ge", 0.75, 0.5, 0.168], ["Ge", 0.125, 0.125, 0.126], ["Ge", 0.375, 0.375, 0.126], ["Ge", 0.125, 0.625, 0.126], ["Ge", 0.375, 0.875, 0.126], ["Ge", 0.625, 0.125, 0.126], ["Ge", 0.875, 0.375, 0.126], ["Ge", 0.625, 0.625, 0.126], ["Ge", 0.875, 0.875, 0.126], ["Ge", 0.9999, 0.9965, 0.0792], ["Ge", 0.2399, 0.2579, 0.0835], ["Ge", 0.0049, 0.5033, 0.0788], ["Ge", 0.2488, 0.7498, 0.0793], ["Ge", 0.5046, 0.9965, 0.0832], ["Ge", 0.7526, 0.248, 0.0826], ["Ge", 0.4996, 0.5018, 0.0865], ["Ge", 0.7505, 0.7543, 0.0861], ["Ge", 0.1273, 0.3743, 0.0314], ["Ge", 0.3819, 0.1384, 0.0484], ["Ge", 0.1318, 0.8777, 0.0316], ["Ge", 0.3843, 0.6165, 0.04], ["Ge", 0.6285, 0.3858, 0.0453], ["Ge", 0.8611, 0.1174, 0.0362], ["Ge", 0.6255, 0.8623, 0.0406], ["Ge", 0.8823, 0.6535, 0.0415], ["Ge", 0.0201, 0.2056, 0.9919], ["Ge", 0.2745, 0.0305, 0.9979], ["Ge", 0.9577, 0.7978, 0.9847], ["Ge", 0.307, 0.4656, 0.992], ["Ge", 0.4689, 0.2937, 0.007], ["Ge", 0.7301, 0.9767, 0.989], ["Ge", 0.5595, 0.6868, 0.0006], ["Ge", 0.7389, 0.5346, 0.007], ["N", 0.5773, 0.5807, 0.7369], ["Al", 0.9273, 0.4049, 0.684], ["N", 0.8296, 0.5531, 0.8873], ["O", 0.2585, 0.4417, 0.8641], ["Al", 0.8341, 0.8827, 0.4994], ["N", 0.1494, 0.117, 0.9799], ["N", 0.8128, 0.1177, 0.6033], ["Al", 0.8102, 0.2112, 0.8739], ["Al", 0.3298, 0.0752, 0.7236], ["Al", 0.8794, 0.9104, 0.6892], ["Al", 0.9978, 0.758, 0.7565], ["O", 0.0113, 0.272, 0.6061], ["Al", 0.4676, 0.5659, 0.9241], ["Al", 0.1899, 0.1697, 0.498], ["N", 0.9558, 0.7911, 0.8571], ["Al", 0.3501, 0.9225, 0.6439], ["Al", 0.7413, 0.6278, 0.4858], ["O", 0.5873, 0.2346, 0.4707], ["Al", 0.2206, 0.2881, 0.7097], ["Al", 0.8268, 0.1121, 0.6547], ["O", 0.2889, 0.0504, 0.8276], ["O", 0.8284, 0.4448, 0.8115], ["Al", 0.6053, 0.7313, 0.7595], ["Al", 0.6562, 0.9941, 0.776], ["O", 0.0692, 0.6413, 0.7264], ["Al", 0.3535, 0.741, 0.864], ["N", 0.6124, 0.8612, 0.5824], ["N", 0.446, 0.8849, 0.5303], ["N", 0.613, 0.9652, 0.9528], ["N", 0.4186, 0.2659, 0.8355], ["O", 0.6919, 0.4839, 0.6765], ["Al", 0.5289, 0.5116, 0.5192], ["O", 0.8811, 0.676, 0.7737], ["O", 0.2063, 0.912, 0.6609], ["N", 0.0582, 0.0367, 0.8095], ["N", 0.5335, 0.2107, 0.969], ["Al", 0.9198, 0.0329, 0.5752], ["Al", 0.9778, 0.7171, 0.4707], ["O", 0.4779, 0.8398, 0.884], ["O", 0.9329, 0.8945, 0.7397], ["Al", 0.5059, 0.9885, 0.5685], ["N", 0.5455, 0.6966, 0.9479], ["N", 0.971, 0.7143, 0.9375], ["N", 0.1016, 0.6594, 0.4396], ["Al", 0.4158, 0.4413, 0.8457], ["Al", 0.9401, 0.0361, 0.9306], ["N", 0.8176, 0.4905, 0.9641], ["Al", 0.0797, 0.6964, 0.8318], ["Al", 0.8603, 0.2557, 0.581], ["O", 0.6931, 0.2281, 0.8357], ["Al", 0.8991, 0.6571, 0.6201], ["Al", 0.3638, 0.7572, 0.5616], ["N", 0.7179, 0.7657, 0.5138], ["Al", 0.4045, 0.9659, 0.8047], ["Al", 0.0953, 0.1726, 0.7775], ["N", 0.3596, 0.0241, 0.5992], ["N", 0.6843, 0.3538, 0.5958], ["Al", 0.448, 0.3089, 0.481], ["Al", 0.5602, 0.7651, 0.6197], ["Al", 0.2006, 0.5357, 0.9024], ["N", 0.3013, 0.4359, 0.7159], ["Al", 0.7287, 0.4553, 0.9194], ["Al", 0.1911, 0.4445, 0.8161], ["Al", 0.3535, 0.3043, 0.7843], ["Al", 0.0455, 0.0655, 0.8644], ["Al", 0.2895, 0.7833, 0.7655], ["Al", 0.0631, 0.9305, 0.6433], ["O", 0.8694, 0.4675, 0.7314], ["N", 0.952, 0.7943, 0.6589], ["Al", 0.6936, 0.3646, 0.8082], ["Al", 0.9187, 0.5294, 0.7785], ["N", 0.2735, 0.8565, 0.4594], ["N", 0.3329, 0.6763, 0.7269], ["N", 0.0481, 0.532, 0.8168], ["Al", 0.0687, 0.8003, 0.9006], ["Al", 0.5586, 0.2704, 0.5701], ["O", 0.4235, 0.2699, 0.5987], ["Al", 0.3028, 0.3376, 0.5692], ["N", 0.129, 0.7897, 0.7871], ["N", 0.0663, 0.9616, 0.5883], ["N", 0.8545, 0.8061, 0.4485], ["N", 0.2199, 0.8179, 0.5507], ["Al", 0.0285, 0.1551, 0.7039], ["Al", 0.3435, 0.6676, 0.6598], ["Al", 0.5452, 0.161, 0.8451], ["N", 0.1553, 0.182, 0.8853], ["O", 0.2435, 0.0231, 0.5143], ["N", 0.8049, 0.2675, 0.6792], ["N", 0.0833, 0.9622, 0.9084], ["Al", 0.383, 0.1514, 0.6353], ["Al", 0.4946, 0.0733, 0.943], ["N", 0.1902, 0.2841, 0.8014], ["N", 0.3518, 0.4718, 0.7941], ["O", 0.7742, 0.0386, 0.4885], ["N", 0.0281, 0.6696, 0.5873], ["O", 0.4442, 0.5375, 0.6591], ["N", 0.606, 0.7305, 0.8122], ["N", 0.0493, 0.1182, 0.4705], ["N", 0.0135, 0.8306, 0.5069], ["N", 0.4379, 0.0307, 0.678], ["Al", 0.8372, 0.9193, 0.8538], ["Al", 0.4085, 0.5403, 0.7485], ["N", 0.2841, 0.2625, 0.6582], ["Al", 0.5743, 0.6049, 0.8404], ["Al", 0.6226, 0.0971, 0.4983], ["Al", 0.759, 0.4903, 0.5703], ["N", 0.4715, 0.6451, 0.5412], ["Al", 0.1113, 0.5594, 0.6148], ["N", 0.5676, 0.4421, 0.9215], ["Al", 0.5839, 0.2832, 0.9242], ["Al", 0.5929, 0.8317, 0.922], ["N", 0.4411, 0.5997, 0.87], ["N", 0.554, 0.008, 0.8201], ["O", 0.5389, 0.1501, 0.8969], ["Al", 0.7533, 0.7899, 0.5685], ["Al", 0.9397, 0.5501, 0.9338], ["Al", 0.5647, 0.7774, 0.5313], ["N", 0.1909, 0.6214, 0.6591], ["N", 0.0548, 0.4595, 0.9098], ["Al", 0.6791, 0.3438, 0.6519], ["O", 0.5141, 0.0124, 0.4654], ["N", 0.695, 0.4985, 0.517], ["Al", 0.7841, 0.2191, 0.7341], ["O", 0.9282, 0.1549, 0.5403], ["N", 0.962, 0.199, 0.9419], ["N", 0.6567, 0.1097, 0.7354], ["N", 0.6053, 0.8781, 0.7413], ["N", 0.3125, 0.53, 0.9434], ["N", 0.8293, 0.285, 0.4678], ["N", 0.8804, 0.0618, 0.878], ["Al", 0.038, 0.6656, 0.6756], ["N", 0.9643, 0.5339, 0.6511], ["N", 0.1876, 0.2719, 0.5383], ["O", 0.7367, 0.2957, 0.9099], ["N", 0.7618, 0.6439, 0.5929], ["Al", 0.1937, 0.0738, 0.9273], ["Al", 0.926, 0.0127, 0.7761], ["Al", 0.2257, 0.977, 0.57], ["Al", 0.5874, 0.8553, 0.8455], ["O", 0.8534, 0.9029, 0.5553], ["O", 0.3205, 0.9486, 0.757], ["N", 0.9032, 0.558, 0.4718], ["O", 0.7426, 0.9812, 0.6747], ["Al", 0.2101, 0.5747, 0.7119], ["N", 0.9016, 0.3961, 0.5504], ["Al", 0.3812, 0.9473, 0.487], ["Al", 0.5795, 0.5905, 0.6813], ["Al", 0.1873, 0.9338, 0.808], ["N", 0.6502, 0.6375, 0.4393], ["N", 0.4026, 0.2113, 0.7437], ["Al", 0.6006, 0.9863, 0.7009], ["Al", 0.1692, 0.8718, 0.5009], ["N", 0.3964, 0.772, 0.6216], ["N", 0.3396, 0.0243, 0.9476], ["N", 0.3421, 0.8215, 0.8166], ["N", 0.7182, 0.8306, 0.8814], ["Al", 0.1326, 0.3144, 0.6373], ["Al", 0.0639, 0.3497, 0.5628], ["Al", 0.7079, 0.4717, 0.7298], ["Al", 0.3937, 0.3862, 0.672], ["N", 0.3115, 0.2318, 0.4644], ["Al", 0.042, 0.2947, 0.9052], ["N", 0.0646, 0.3156, 0.6882], ["N", 0.1879, 0.698, 0.8781], ["Al", 0.8381, 0.7154, 0.8864], ["Al", 0.2654, 0.2024, 0.8454], ["O", 0.7974, 0.9699, 0.8032], ["O", 0.4801, 0.4634, 0.4669], ["O", 0.4582, 0.3662, 0.5332], ["O", 0.9349, 0.3045, 0.8641], ["Al", 0.8402, 0.4205, 0.4997], ["Al", 0.555, 0.2374, 0.7299], ["Al", 0.8974, 0.1504, 0.49], ["N", 0.1743, 0.1381, 0.7292], ["N", 0.1844, 0.4254, 0.5971], ["Al", 0.9337, 0.4622, 0.855], ["O", 0.6069, 0.7292, 0.6657], ["O", 0.5365, 0.3069, 0.6781], ["N", 0.9335, 0.1615, 0.7518], ["N", 0.9695, 0.0413, 0.6712], ["N", 0.5666, 0.1247, 0.5468], ["Al", 0.0581, 0.8043, 0.5624], ["N", 0.6731, 0.3345, 0.7549], ["N", 0.874, 0.9307, 0.9677], ["O", 0.5836, 0.4565, 0.8285]]}, "structure_after_r2scan": {"lattice_angstrom": [[11.361, 0.0, 0.0], [0.0, 11.361, 0.0], [0.0, 0.0, 33.806]], "sites_fractional": [["Ge", 0.0653, 0.0811, 0.4217], ["Ge", 0.2443, 0.2145, 0.418], ["Ge", 0.9967, 0.5255, 0.4266], ["Ge", 0.2181, 0.7431, 0.4243], ["Ge", 0.5575, 0.0441, 0.4171], ["Ge", 0.7042, 0.2327, 0.4352], ["Ge", 0.5297, 0.5288, 0.4254], ["Ge", 0.7447, 0.7361, 0.4172], ["Ge", 0.1229, 0.3753, 0.3842], ["Ge", 0.3886, 0.1199, 0.3758], ["Ge", 0.1169, 0.8886, 0.3795], ["Ge", 0.3702, 0.6301, 0.3834], ["Ge", 0.627, 0.3744, 0.3823], ["Ge", 0.8779, 0.1282, 0.3817], ["Ge", 0.6281, 0.8755, 0.3778], ["Ge", 0.8757, 0.6221, 0.3735], ["Ge", 0.9982, 0.2533, 0.3382], ["Ge", 0.252, 0.9981, 0.3362], ["Ge", 0.0013, 0.7554, 0.3362], ["Ge", 0.2489, 0.5004, 0.3398], ["Ge", 0.5045, 0.2547, 0.3363], ["Ge", 0.7557, 0.0017, 0.3371], ["Ge", 0.4969, 0.7497, 0.3381], ["Ge", 0.7489, 0.4949, 0.3364], ["Ge", 0.125, 0.125, 0.294], ["Ge", 0.375, 0.375, 0.294], ["Ge", 0.125, 0.625, 0.294], ["Ge", 0.375, 0.875, 0.294], ["Ge", 0.625, 0.125, 0.294], ["Ge", 0.875, 0.375, 0.294], ["Ge", 0.625, 0.625, 0.294], ["Ge", 0.875, 0.875, 0.294], ["Ge", 0.0, 0.0, 0.252], ["Ge", 0.25, 0.25, 0.252], ["Ge", 0.0, 0.5, 0.252], ["Ge", 0.25, 0.75, 0.252], ["Ge", 0.5, 0.0, 0.252], ["Ge", 0.75, 0.25, 0.252], ["Ge", 0.5, 0.5, 0.252], ["Ge", 0.75, 0.75, 0.252], ["Ge", 0.125, 0.375, 0.21], ["Ge", 0.375, 0.125, 0.21], ["Ge", 0.125, 0.875, 0.21], ["Ge", 0.375, 0.625, 0.21], ["Ge", 0.625, 0.375, 0.21], ["Ge", 0.875, 0.125, 0.21], ["Ge", 0.625, 0.875, 0.21], ["Ge", 0.875, 0.625, 0.21], ["Ge", 0.0, 0.25, 0.168], ["Ge", 0.25, 0.0, 0.168], ["Ge", 0.0, 0.75, 0.168], ["Ge", 0.25, 0.5, 0.168], ["Ge", 0.5, 0.25, 0.168], ["Ge", 0.75, 0.0, 0.168], ["Ge", 0.5, 0.75, 0.168], ["Ge", 0.75, 0.5, 0.168], ["Ge", 0.125, 0.125, 0.126], ["Ge", 0.375, 0.375, 0.126], ["Ge", 0.125, 0.625, 0.126], ["Ge", 0.375, 0.875, 0.126], ["Ge", 0.625, 0.125, 0.126], ["Ge", 0.875, 0.375, 0.126], ["Ge", 0.625, 0.625, 0.126], ["Ge", 0.875, 0.875, 0.126], ["Ge", 0.0004, 0.9962, 0.0804], ["Ge", 0.239, 0.255, 0.0845], ["Ge", 0.0045, 0.5001, 0.0801], ["Ge", 0.2464, 0.7489, 0.0815], ["Ge", 0.5029, 0.998, 0.0854], ["Ge", 0.7521, 0.2481, 0.0829], ["Ge", 0.5013, 0.5029, 0.086], ["Ge", 0.7508, 0.7503, 0.0863], ["Ge", 0.1213, 0.3652, 0.0329], ["Ge", 0.3775, 0.1328, 0.05], ["Ge", 0.1294, 0.8739, 0.0344], ["Ge", 0.3654, 0.6058, 0.0418], ["Ge", 0.6235, 0.3808, 0.044], ["Ge", 0.8595, 0.1132, 0.0373], ["Ge", 0.6213, 0.8653, 0.0432], ["Ge", 0.8855, 0.6493, 0.0426], ["Ge", 0.0201, 0.1955, 0.9931], ["Ge", 0.2724, 0.02, 0.0012], ["Ge", 0.9684, 0.7831, 0.9884], ["Ge", 0.2982, 0.4497, 0.9938], ["Ge", 0.4678, 0.2806, 0.0079], ["Ge", 0.7325, 0.9634, 0.9905], ["Ge", 0.5066, 0.7195, 0.0033], ["Ge", 0.7675, 0.5041, 0.0095], ["N", 0.5747, 0.5587, 0.7421], ["Al", 0.9214, 0.3819, 0.6871], ["N", 0.8233, 0.5377, 0.8881], ["O", 0.2539, 0.4204, 0.8666], ["Al", 0.8274, 0.8635, 0.5037], ["N", 0.1487, 0.1057, 0.9822], ["N", 0.808, 0.0971, 0.6073], ["Al", 0.808, 0.1911, 0.8755], ["Al", 0.3228, 0.0505, 0.7267], ["Al", 0.8749, 0.8868, 0.693], ["Al", 0.0004, 0.7385, 0.7597], ["O", 0.0007, 0.2496, 0.6096], ["Al", 0.4658, 0.5438, 0.9284], ["Al", 0.1853, 0.151, 0.5014], ["N", 0.9463, 0.7672, 0.8592], ["Al", 0.3424, 0.9009, 0.6476], ["Al", 0.7381, 0.6125, 0.4887], ["O", 0.5777, 0.2211, 0.4756], ["Al", 0.2147, 0.2631, 0.7128], ["Al", 0.8169, 0.088, 0.6591], ["O", 0.2783, 0.0139, 0.8307], ["O", 0.8235, 0.4237, 0.8138], ["Al", 0.6138, 0.7029, 0.7679], ["Al", 0.6499, 0.9729, 0.781], ["O", 0.0669, 0.6194, 0.7302], ["Al", 0.3548, 0.711, 0.8651], ["N", 0.6068, 0.841, 0.5868], ["N", 0.4417, 0.8667, 0.5335], ["N", 0.6109, 0.9463, 0.9558], ["N", 0.4105, 0.2378, 0.8382], ["O", 0.6826, 0.4607, 0.6802], ["Al", 0.5256, 0.4956, 0.5226], ["O", 0.8835, 0.6575, 0.7779], ["O", 0.1991, 0.8923, 0.665], ["N", 0.0464, 0.0222, 0.8113], ["N", 0.5359, 0.1914, 0.9722], ["Al", 0.9156, 0.013, 0.5784], ["Al", 0.9732, 0.7018, 0.4738], ["O", 0.4736, 0.8102, 0.8879], ["O", 0.9315, 0.8742, 0.7436], ["Al", 0.5011, 0.9689, 0.572], ["N", 0.5401, 0.6825, 0.9541], ["N", 0.0026, 0.6929, 0.9459], ["N", 0.0957, 0.6488, 0.4415], ["Al", 0.4089, 0.4137, 0.8482], ["Al", 0.9394, 0.0188, 0.9333], ["N", 0.8292, 0.4709, 0.9643], ["Al", 0.0777, 0.6778, 0.8341], ["Al", 0.8491, 0.2377, 0.5839], ["O", 0.6896, 0.2021, 0.838], ["Al", 0.894, 0.6373, 0.6247], ["Al", 0.3581, 0.7384, 0.5649], ["N", 0.7119, 0.7475, 0.5181], ["Al", 0.3997, 0.933, 0.8094], ["Al", 0.0815, 0.1586, 0.7797], ["N", 0.3545, 0.0033, 0.603], ["N", 0.6833, 0.3314, 0.5985], ["Al", 0.4403, 0.2974, 0.4843], ["Al", 0.5503, 0.7482, 0.6242], ["Al", 0.1959, 0.5186, 0.9033], ["N", 0.2946, 0.4111, 0.719], ["Al", 0.7311, 0.4358, 0.9214], ["Al", 0.1869, 0.4216, 0.8185], ["Al", 0.3471, 0.2802, 0.7868], ["Al", 0.0433, 0.0427, 0.8666], ["Al", 0.296, 0.7538, 0.7696], ["Al", 0.0571, 0.9086, 0.6465], ["O", 0.8633, 0.4464, 0.7343], ["N", 0.9475, 0.7712, 0.6629], ["Al", 0.6905, 0.3384, 0.8106], ["Al", 0.9154, 0.5087, 0.7809], ["N", 0.2699, 0.8379, 0.4631], ["N", 0.3294, 0.6512, 0.7286], ["N", 0.0455, 0.5114, 0.8186], ["Al", 0.0619, 0.7795, 0.903], ["Al", 0.5531, 0.2526, 0.5728], ["O", 0.4194, 0.2502, 0.6023], ["Al", 0.2953, 0.315, 0.5737], ["N", 0.1352, 0.7729, 0.7905], ["N", 0.0618, 0.9432, 0.5919], ["N", 0.8473, 0.788, 0.4533], ["N", 0.2144, 0.7995, 0.5544], ["Al", 0.0208, 0.1321, 0.7067], ["Al", 0.3375, 0.6455, 0.6641], ["Al", 0.5401, 0.1368, 0.848], ["N", 0.1515, 0.1603, 0.8876], ["O", 0.2393, 0.004, 0.5173], ["N", 0.7966, 0.2442, 0.6823], ["N", 0.0792, 0.9421, 0.9112], ["Al", 0.3782, 0.1299, 0.6387], ["Al", 0.4921, 0.0558, 0.9457], ["N", 0.1839, 0.261, 0.8041], ["N", 0.3477, 0.4471, 0.797], ["O", 0.7673, 0.0186, 0.4925], ["N", 0.0243, 0.6517, 0.5919], ["O", 0.439, 0.5149, 0.6634], ["N", 0.6482, 0.6899, 0.8218], ["N", 0.0432, 0.102, 0.4738], ["N", 0.0089, 0.8125, 0.5108], ["N", 0.4309, 0.0039, 0.6828], ["Al", 0.8311, 0.9046, 0.8585], ["Al", 0.4038, 0.5156, 0.7513], ["N", 0.2767, 0.2386, 0.6612], ["Al", 0.5737, 0.5698, 0.8445], ["Al", 0.6168, 0.0807, 0.5015], ["Al", 0.7568, 0.4702, 0.5724], ["N", 0.467, 0.6268, 0.5457], ["Al", 0.1038, 0.5352, 0.619], ["N", 0.572, 0.4254, 0.9299], ["Al", 0.5854, 0.2651, 0.9273], ["Al", 0.5948, 0.8143, 0.9237], ["N", 0.4411, 0.5701, 0.874], ["N", 0.5465, 0.9829, 0.8245], ["O", 0.537, 0.133, 0.9002], ["Al", 0.7474, 0.7697, 0.5724], ["Al", 0.9405, 0.5467, 0.9325], ["Al", 0.5596, 0.7586, 0.5356], ["N", 0.1848, 0.5982, 0.6624], ["N", 0.0472, 0.444, 0.9085], ["Al", 0.6723, 0.3218, 0.6549], ["O", 0.5089, 0.999, 0.4682], ["N", 0.6923, 0.4814, 0.5195], ["Al", 0.7749, 0.1955, 0.7366], ["O", 0.9192, 0.1348, 0.5437], ["N", 0.9591, 0.1834, 0.9438], ["N", 0.6481, 0.0841, 0.7394], ["N", 0.6044, 0.8492, 0.7488], ["N", 0.3076, 0.5122, 0.9453], ["N", 0.8192, 0.263, 0.4714], ["N", 0.879, 0.044, 0.8815], ["Al", 0.0337, 0.6428, 0.6796], ["N", 0.9592, 0.5122, 0.6547], ["N", 0.1822, 0.2464, 0.5435], ["O", 0.7355, 0.278, 0.9113], ["N", 0.7623, 0.6223, 0.5955], ["Al", 0.191, 0.0529, 0.9294], ["Al", 0.9151, 0.9947, 0.7788], ["Al", 0.2213, 0.9588, 0.5729], ["Al", 0.5776, 0.8243, 0.8471], ["O", 0.8489, 0.8821, 0.5598], ["O", 0.3062, 0.924, 0.7624], ["N", 0.9001, 0.5403, 0.4738], ["O", 0.7362, 0.9553, 0.6795], ["Al", 0.2058, 0.55, 0.7148], ["N", 0.8968, 0.3764, 0.553], ["Al", 0.3781, 0.9283, 0.4898], ["Al", 0.5734, 0.5705, 0.686], ["Al", 0.1736, 0.932, 0.7991], ["N", 0.646, 0.6257, 0.4424], ["N", 0.3943, 0.1867, 0.7466], ["Al", 0.5951, 0.9557, 0.7068], ["Al", 0.1654, 0.8519, 0.5044], ["N", 0.3882, 0.7512, 0.6259], ["N", 0.3372, 0.0086, 0.9509], ["N", 0.3867, 0.7726, 0.8152], ["N", 0.7108, 0.8184, 0.8835], ["Al", 0.1242, 0.2897, 0.6407], ["Al", 0.0565, 0.3255, 0.5661], ["Al", 0.7018, 0.4471, 0.7332], ["Al", 0.3871, 0.363, 0.6749], ["N", 0.3029, 0.221, 0.4682], ["Al", 0.0388, 0.2762, 0.906], ["N", 0.0578, 0.2913, 0.6915], ["N", 0.1868, 0.6795, 0.8784], ["Al", 0.8011, 0.686, 0.8666], ["Al", 0.2589, 0.1729, 0.8468], ["O", 0.7912, 0.9527, 0.8074], ["O", 0.4759, 0.4511, 0.4702], ["O", 0.4553, 0.3493, 0.5366], ["O", 0.9321, 0.2837, 0.8652], ["Al", 0.8358, 0.4018, 0.5018], ["Al", 0.5464, 0.2114, 0.7323], ["Al", 0.8902, 0.1294, 0.4932], ["N", 0.1655, 0.1126, 0.7331], ["N", 0.1752, 0.4014, 0.601], ["Al", 0.9342, 0.4421, 0.8576], ["O", 0.6036, 0.707, 0.6687], ["O", 0.5292, 0.2815, 0.6806], ["N", 0.9242, 0.1428, 0.7541], ["N", 0.9613, 0.018, 0.6742], ["N", 0.5643, 0.1053, 0.5509], ["Al", 0.0526, 0.787, 0.5656], ["N", 0.6648, 0.3095, 0.7575], ["N", 0.8761, 0.9129, 0.9711], ["O", 0.578, 0.4222, 0.8332]]}, "definitions": "The barrier for holes is the channel's valence edge less the insulator's, and that for electrons is the insulator's conduction edge less the channel's. By our own rule, the glass's valence edge passes over one filled level for every 20 anions, which in oxides usually puts it 0.2 to 0.7 eV under the highest, and with nitrogen can put it further. Its conduction edge passes over up to as many empty levels that are spread over fewer than ten atoms.", "notes_on_the_results": {"why_null": "Most of this design's stacks have no gap, so charge can cross their interfaces and pin the line-up. The mean barriers are left null, as are those of each stack with no gap."}, "run_times": ["r²SCAN and HSE06 on the channel's crystal in our DFT code (8 atoms): 44 s on 16 vCPUs (Intel Xeon).", "melt, quench and vibrations of the glass with PET-MAD, 6 runs (135 atoms): 2,981 to 3,969 s each on 4 vCPUs (AMD EPYC).", "r²SCAN relaxation of the glass in our DFT code, 6 runs (135 atoms): 101 to 313 s each on 16 vCPUs (AMD EPYC, Intel Xeon).", "levels of the glass in our DFT code, once with HSE06 and twice with dielectric-dependent PBE0, 6 runs (135 atoms): 125 to 267 s each on 16 vCPUs (AMD EPYC).", "melt and quench of the insulator on the channel with PET-MAD, 10 runs (273 atoms): 662 to 1,898 s each on 16 vCPUs (AMD EPYC, Intel Xeon).", "r²SCAN relaxation of the stack in our DFT code, 10 runs (273 atoms): 222 to 711 s each on 16 vCPUs (AMD EPYC, Intel Xeon)."]}